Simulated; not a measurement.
{"formula": "PrRu4P12", "space_group": "Im-3", "property": "the elastic constants, and the bulk, shear and Young's moduli, in a hybrid", "method": {"name": "small strains in a hybrid, starting from the crystal as relaxed in B3LYP", "program": "dft", "run_in": "B3LYP", "in_general": "The crystal is strained slightly along each independent direction, in the hybrid that relaxed it and its own magnetic order. Each cell's atoms are relaxed on a coarse k-mesh, and r²SCAN's change of stress on a fine one corrects for that, except in a magnetic or correlated insulator, or where a strain nearly closes r²SCAN's gap. The moduli are Hill's means at 0 K. The DFT code relaxes the crystal and each strained cell's atoms, and gives the stresses. Our own scripts combine them and fit the constants.", "caveats": ["Those differ slightly, which adds to the error of any difference between the runs, and can by itself fail a check.", "Our PAW files hold the 4f electrons of Pr in the core, as those of a trivalent ion, so its 4f moments and levels are left out unless a method treats that shell by name."]}, "caution": "Some of these results are doubtful; see the notes after them.", "structure": {"cell": {"a": 8.159}, "sites": [["Pr", "2a", 0, 0, 0], ["Ru", "8c", 0.25, 0.25, 0.25], ["P", "24g", 0, 0.1423, 0.3587]], "relaxed_in": "B3LYP", "starting_structure": "a calculated one from the Materials Project"}, "values": {"bulk_modulus_in_GPa": 158, "shear_modulus_in_GPa": 105, "Young's_modulus_in_GPa": 259}, "notes_on_the_results": {"notes": ["The DFT code strained the relaxed crystal in B3LYP. Its largest moment is 0.03 μB. Its stresses are corrected for a coarse k-mesh by runs of r²SCAN. r²SCAN has next to no gap there, so a second coarse mesh checks that correction. With unscreened exchange a metal's shear constants may be further off.", "Elastic constants in GPa (atoms relaxed under strains of about 2%): C₁₁ = 290, C₁₂ = 92.3, C₄₄ = 110.", "A polycrystal, by Hill's mean: bulk modulus 158 GPa, shear modulus 105 GPa, Young's modulus 259 GPa, Poisson's ratio 0.23.", "With 64 k-points on the coarse mesh in place of 32, the bulk and shear moduli are 158 and 105 GPa, and single strains' stiffnesses move by up to 2%.", "Held at B3LYP's lattice and not its own, and with its atoms relaxed, r²SCAN gives a bulk modulus of 152 GPa and a shear modulus of 106 GPa."], "on_the_method": {"caveats": ["The DFT code strained the relaxed crystal in B3LYP. Its largest moment is 0.03 μB. Its stresses are corrected for a coarse k-mesh by runs of r²SCAN.", "r²SCAN has next to no gap there, so a second coarse mesh checks that correction. With unscreened exchange a metal's shear constants may be further off.", "With 64 k-points on the coarse mesh in place of 32, the bulk and shear moduli are 158 and 105 GPa, and single strains' stiffnesses move by up to 2%."]}}, "run_times": {"this_calculation": ["r²SCAN relaxation in a fixed cell for the elastic constants, 3 runs (17 atoms, 8×8×8 k-mesh, spin-polarised): from 60 s (4 steps) to 7.0 min (5 steps) on 16 vCPUs, summing to 10 min.", "B3LYP relaxation in a fixed cell for the elastic constants, 3 runs (17 atoms, 32 k-points, spin-polarised): from 1.9 min (3 steps) to 11 min (4 steps) on 16 vCPUs, summing to 21 min.", "r²SCAN single point for the elastic constants, 5 runs (17 atoms): from 8 s (32 k-points) to 16 s (4×4×4 k-mesh) on 4 vCPUs (Intel Xeon), summing to 62 s.", "r²SCAN single point for the elastic constants, 3 runs (17 atoms, 8×8×8 k-mesh): 9 to 29 s each on 16 vCPUs, summing to 52 s.", "B3LYP single point for the elastic constants, 2 runs (17 atoms, 4×4×4 k-mesh): 1.9 to 2.3 min each on 16 vCPUs (Intel Xeon).", "Together these used 9.8 vCPU-hours."]}}